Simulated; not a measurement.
{"formula": "Ca2CuAu", "space_group": "Amm2", "property": "Mössbauer parameters", "of": {"nucleus": "197Au"}, "method": {"name": "r²SCAN", "program": "dft", "known_error": "Those of linear gold(I) were 11 to 38% too small, and those of square-planar gold(III) up to 1.9 mm/s off, most of all where the measured one is near zero."}, "notes": ["Spin–orbit coupling is left out, which can move the gradients at and beside Au. In our tests it moved some heavy elements' by next to nothing, and Bi's in Bi₂Se₃ by over half.", "The line was fitted to shifts from −1.47 to +2.45 mm/s, so one outside that range may be further off."], "structure": {"cell": {"a": 4.386, "b": 4.126, "c": 10.823}, "sites": [["Ca", "2a", 0, 0, 0], ["Ca", "2b", 0.5, 0, 0.2843], ["Cu", "2a", 0, 0, 0.7076], ["Au", "2b", 0.5, 0, 0.5744]], "relaxed_in": "r²SCAN", "starting_structure": "a calculated one from the Open Quantum Materials Database"}, "values": {"sites": {"Au": {"isomer_shift_mm_per_s": null, "quadrupole_splitting_mm_per_s": 1.79, "Vzz_1e21_V_per_m2": 15.7, "asymmetry": 0.71, "Vzz_axis": "along b"}}}, "ground_state": {"method": "r²SCAN", "program": "dft", "energy_above_hull_meV_per_atom": 20, "magnetic_order": "none"}, "notes_on_the_results": {"notes": ["The parameters are for atoms at rest. Velocities are for the γ ray of 77.3 keV. The splitting has the sign of eQVzz, for the ground level's tabulated quadrupole moment Q of +547 mb (Stone, IAEA, INDC(NDS)-0833, 2021).", "At Au the isomer shift comes out as +6.75 mm/s.", "By Löwdin's projections in the DFT code, Au's d orbitals hold 9.70 electrons, and dxy + dx²−y² − (dxz + dyz)/2 − dz² is −0.01, with z along the axis of Vzz. These counts move charge from anions to cations, so they compare only between sites with like neighbours, and to about 0.03 electron. A positive imbalance makes Vzz more positive, but uneven p orbitals, which aren't counted, often outweigh it.", "The isomer shift is against a source in Pt, from the density at the nucleus by a straight line that is fitted to the measured shifts of 12 sites. It misses those by nearly a fifth of their range, so the shift isn't given as a value."]}, "run_times": {"this_property": ["r²SCAN single point with electric field gradients (4 atoms, 10,880 k-points): 3.0 min on 4 vCPUs (Intel Xeon).", "r²SCAN single point with electric field gradients on a coarser k-mesh as a check (4 atoms, 4,200 k-points): 99 s on 4 vCPUs (Intel Xeon).", "r²SCAN single point (4 atoms, 2,112 k-points): 51 s on 4 vCPUs (AMD EPYC).", "Together these used 22 vCPU-minutes."]}}